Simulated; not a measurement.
{"formula": "VW3Cr2", "space_group": "P4/mmm", "property": "orbital make-up of the electronic states", "method": {"name": "r²SCAN, with Löwdin's projections of the states", "program": "our DFT code", "known_error": "In our tests on 61 crystals, our DFT code and VASP agreed within 0.05 eV on a centre and 1 point on a share nine times in ten, but another choice of orbitals often changes a share by 10 to 60% of itself, and typically moves a centre by 0.1 eV, or by 0.3 for an early metal's d and 0.7 for a metal's p."}, "notes": ["Our DFT code projects the states on free atoms' orbitals, made orthogonal by Löwdin's method, and our own script averages over energy, so counts and shares are approximate.", "A shell's centre is the mean energy of the middle 80% of its filled states, over all its element's atoms, and its marks are the means around their 10% and 90% points. Its count includes its share of the bonds, so a formally empty shell has one too.", "Energies are from the Fermi level, and states are counted down to −17 eV. A shell may have gaps between its marks, so its centre is a mean and needn't be a level. Weight in a distant band can pull a mark far out, and the centre too.", "Densities of states are of both spins, and are converged to about 5%, except beside narrow peaks and in dips. Those at the Fermi level are averaged over about 0.1 eV, so beside a steep edge they take in its tail.", "The rest of the states lies in shells that aren't named, such as most elements' outer s, or in no orbital, as between the atoms. Most metals' empty p shells aren't projected on, so their neighbours' counts and shares take in part of that weight.", "These states are calculated without spin–orbit coupling, which would split W 5d.", "The remaining notes are on the crystal's structure and ground state.", "r²SCAN puts the magnetic metals Cr, Fe and Co too low in energy beside many of their compounds, so one that has been made can seem unstable, most of all where that element is among its competing phases."], "structure": {"cell": {"a": 3.027, "c": 9.11}, "sites": [["V", "1a", 0, 0, 0], ["W", "1d", 0.5, 0.5, 0.5], ["W", "2h", 0.5, 0.5, 0.1707], ["Cr", "2g", 0, 0, 0.3351]], "relaxed_in": "r²SCAN", "starting_structure": "a calculated one from the Alexandria database"}, "values": {"filled_shells": {"V 3d": {"electrons_per_atom": 3.9, "centre_eV": -1.96, "lower_mark_eV": -4.1, "upper_mark_eV": -0.6}, "W 5d": {"electrons_per_atom": 4.9, "centre_eV": -2.84, "lower_mark_eV": -4.8, "upper_mark_eV": -1.1}, "Cr 3d": {"electrons_per_atom": 5.2, "centre_eV": -2.26, "lower_mark_eV": -4.4, "upper_mark_eV": -0.9}}, "states_at_the_fermi_level_per_eV_per_atom": 0.53, "mean_states_per_eV_per_atom_in_ranges_from_the_fermi_level": {"−1.5 to 0 eV": 0.99, "−0.3 to 0 eV": 0.41, "0 to 0.3 eV": 0.61, "0 to 1.5 eV": 0.82}, "shares_at_the_fermi_level_percent": {"Cr 3d": 32, "V 3d": 27, "W 5d": 26, "the rest": 14}, "states_at_the_fermi_level_per_eV_per_atom_of_its_element": {"V 3d": 0.88, "W 5d": 0.28, "Cr 3d": 0.52}}, "ground_state": {"method": "r²SCAN", "program": "our DFT code", "energy_above_hull_meV_per_atom": 119, "magnetic_order": "none"}, "notes_on_the_results": {"notes": ["Within 1.5 eV of the Fermi level the density of states, per eV and atom and averaged over about 0.1 eV, is highest (1.76) at −1.30 eV. Within 1.5 eV of the Fermi level it is lowest (0.36) at −0.25 eV."]}, "run_times": {"this_property": ["Our DFT code, r²SCAN single point with density of states (6 atoms, 576 k-points, 3,872-point k-mesh for the density of states): 35 s on 4 vCPUs (AMD EPYC)."]}}